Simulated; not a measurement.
{"material": "amorphous SiO₂/largely crystalline HfO₂ with an oxide layer of 75% Ti and 25% C", "family": "dipole layers between amorphous silica and largely crystalline hafnia", "design": {"dopant": "Ti", "codopant": "C", "share": 25}, "added_cations_1e14_per_cm2": {"C": 1.81, "Ti": 5.44}, "method": "Learned potentials made this structure. NEP89 quenched the two films, and PET-MAD relaxed them, and then, with every mass set to 25 u, melted the middle of the stack at 5000 K, held it at 3200 K for 4.5 ps, cooled it to 1400 K in 9 ps and then to 100 K, and relaxed it. r²SCAN in our DFT code at 500 eV (PAW, Γ point, dipole correction) then relaxed it for up to 12 steps, towards 0.12 eV/Å. Atoms tagged 0 stayed where the potentials put them, and those tagged 2 moved as one body. The undoped stacks' and crystalline oxides' values were calculated beforehand in our DFT code, with the same PAW files. A threshold shift is the vacuum step of a blank, which is the same stack with a layer of HfO₂, less this stack's. In trials with C alone, no chain of bonds joined the silica to the hafnia in 12 of 16 cells. The shift of such a cell is that of two separate faces with the oxide between them, and not of a bonded gate stack. About half of the carbon was free CO₂.", "check_against_measurements": {"summary": "This method missed its check against measured shifts twice. At first, against the stack with no layer, only three of La, Al, Y, Mg and Sc had the right sign, where four were asked. The blank was brought in after that, and Ti, Ta, Sr and three lanthanides were tried, the last with Y standing in for them in the melt. Differences between layers were then 0.32 V off (root mean square), where 0.25 was allowed and predicting no change gives 0.44. Against the blank, ten of the 11 shifts were too negative, and two of the three measured as positive weren't reproduced. The most negative shift was about twice the largest reported for it, and for the four new elements with negative measured shifts, differences were no better than predicting none. So the check supports a large change's direction, and not its size. Most measured doses are unknown, and two values are inferred from abstracts. The other elements, and the gap, thickness and energy, are unchecked.", "properties": {"threshold shift": {"bar": "missed, with differences between layers 0.32 V off, where 0.25 was allowed and predicting no change gives 0.44, and two of three measured positive shifts not reproduced", "least_change_taken_as_resolved": "0.75 V"}}}, "limits": "There is no silicon channel, gate metal or fixed charge, and the layer was put at the interface by hand. The potentials have no explicit long-range electrostatics. PET-MAD's energies favour large dipoles more than r²SCAN's do, so it probably exaggerates differences between layers. The slab's free faces can set its gap. The melt's height is fixed by an assumed volume for each oxide, which the added thickness mostly repeats.", "zero_of_the_shifts": "The blank only adds HfO₂ to HfO₂, which should shift nothing, yet its vacuum step lies 0.26 ± 0.05 V from that of the stack with no layer, for an unknown cause. So the zero of these shifts is unsure by about that much, and those from the blank were mostly more negative than the measured ones. This layer's mean shift is negative from the blank and positive from the stack with no layer, so the calculation doesn't show which way it moves a threshold.", "cells": 124, "threshold_shift_V": {"mean": -0.143, "standard_error": 0.059}, "added_thickness_angstrom": {"mean": 2.799, "standard_error": 0.027}, "slab_gap_r2SCAN_plus_HSE06_opening_eV": {"mean": 4.372, "standard_error": 0.051}, "energy_per_cation_from_crystalline_oxide_eV": {"mean": 0.102, "standard_error": 0.033}, "single_cells_shifts_V": [1.11, -0.57, 0.7, -0.05, -0.22, -0.46, -0.02, -0.8, -0.31, -0.1, -0.24, 0.46, -0.6, 0.18, 0.04, -0.41, -0.47, 0.03, 1.65, -1.87, 0.46, 0.46, 0.01, -0.17, -0.26, -0.94, -0.13, -0.74, 0.48, -0.99, -0.67, 0.28, 0.74, 0.19, -0.09, -0.35, -0.41, -0.93, 0.08, 0.29, -0.39, -0.18, -0.02, -1.54, 0.42, 0.9, -0.82, 0.5, 0.32, 0.28, -0.59, 0.39, 0.42, 0.78, -0.13, -0.35, 0.31, 0.18, 0.17, 0.03, -0.09, -0.3, -0.13, -1.18, -0.15, -1.75, 0.41, 0.75, 0.21, 0.05, -2.08, -0.93, -0.75, -0.08, -0.57, -1.0, -0.2, 0.13, 1.2, 0.62, -0.57, 0.11, -0.39, 0.48, 0.22, -0.22, 0.22, -0.17, 0.2, -1.27, 0.58, 2.29, -0.66, 0.32, -0.43, -0.09, 0.23, -0.75, 0.35, -0.04, -0.39, -0.58, 0.84, -0.54, -1.26, 0.37, -0.61, -0.84, -0.32, -0.14, 0.71, -0.97, -0.37, -1.56, 0.24, -0.47, -0.44, 0.03, -0.54, 0.08, -0.02, -0.7, -0.27, -0.57], "report": "Means over 124 cells, each ± its standard error. Learned potentials melted, quenched and relaxed them, and r²SCAN relaxed their middles further.\nLeft out: 4 because an atom of the melt reached an outer face.\nThreshold shift from the blank: −0.14 ± 0.06 V. Single cells scatter by 0.66 V, with quartiles of −0.55, −0.13 and +0.25 V.\nThat is a dipole of −0.05 ± 0.02 D for each added cation, counted positive where the hafnia's side is positive.\nFrom the stack with no layer, the shift would be +0.13 ± 0.07 V. The check against measurements didn't settle which zero is better. The two zeros give opposite signs here.\nFormal ionic charges on the same atoms, with no electronic screening, would give −0.59 ± 0.29 V from the blank.\nIn 4 of the cells, HSE06 at fixed atoms moves the shift by +0.02 ± 0.01 V. That isn't included.\nNo measured shift was compared for C.\nMeasured with Ti alone, in other stacks: about +0.25 V for 1 nm of its oxide (Maeng et al., Applied Physics Letters 96, 082905, 2010).\nC: effective coordination number 2.5, with C–O bonds of 1.22 Å. Of its oxygens, 7% also bind Si and 33% Hf. Its depths have a standard deviation of 1.9 Å.\nTi: effective coordination number 4.3, with Ti–O bonds of 1.87 Å. Of its oxygens, 27% also bind Si and 60% Hf. Its depths have a standard deviation of 1.9 Å.\nAgainst the stack with no layer, Si–O–Si bridges change by −0.2 ± 0.2 a cell, and oxygens on just one Si by +0.5 ± 0.4. Against the blank, whose HfO₂ itself opens about two bridges, they change by +1.8 ± 0.2 and −3.6 ± 0.4.\nThickness added to the stack with no layer: +2.80 ± 0.03 Å. The melt was held 2.70 Å taller, by an assumed 37.2 Å³ for each added cation with its oxygen, so this thickness mostly repeats an input.\nGap of the whole slab: 4.37 ± 0.05 eV, against 5.09 in the blank. It is r²SCAN's mean of 3.09 eV, plus the 1.29 eV that HSE06 adds in 4 of the cells.\nIn r²SCAN the highest filled state lies 95% on O, with 48% in the two unmelted outer layers. In r²SCAN the lowest empty state lies 76% on Ti, 20% on O, with 1% in the two unmelted outer layers. A state's shares are as our DFT code divides it among the atoms, and another division would give other shares.\nEnergy to take in a cation from CO₂ (space group 205, relaxed in r²SCAN in VASP) and TiO₂ (space group 136, relaxed in r²SCAN in VASP): +0.10 ± 0.03 eV. It includes what the fast quench leaves in the glass.\nIn trials with C alone, no chain of bonds joined the silica to the hafnia in 12 of 16 cells. The shift of such a cell is that of two separate faces with the oxide between them, and not of a bonded gate stack. About half of the carbon was free CO₂.\nr²SCAN's root mean square force on the melted atoms was 0.17 eV/Å before it relaxed them. The largest force left in a cell has a median of 0.11 eV/Å, and is at most 5.25.", "run_times": ["melt and quench of 2 cells with the learned potential PET-MAD, 64 runs (168 atoms): 2,254 to 6,858 s each on 4 vCPUs (AMD EPYC, Intel Xeon).", "r²SCAN relaxation in our DFT code, 124 runs (168 atoms): 97 to 1,110 s each on 16 vCPUs (AMD EPYC, Intel Xeon).", "HSE06 single point in our DFT code, 4 runs (168 atoms): 434 to 783 s each on 16 vCPUs (AMD EPYC, Intel Xeon)."]}